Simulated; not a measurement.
{"formula": "ZnGaAlSe4", "space_group": "I-4", "property": "Seebeck coefficient against doping and temperature", "of": {"carriers": "electrons"}, "method": {"name": "Boltzmann equation at a constant relaxation time, on r²SCAN's bands with spin–orbit coupling", "program": "The DFT code and BoltzTraP2 26.3.1", "known_error": "In our only tests with gaps over 1 eV in r²SCAN, on three oxides and TiCoSb, whose gaps reach 2.2 eV, it fell short of all 14 measured coefficients, typically by a third."}, "notes": ["BoltzTraP2 interpolated the bands from 258 k-points that symmetry leaves distinct, and misses further points near the edges by about 1 meV.", "Each mass is that of one parabolic band with as many electrons and the same conductivity or Seebeck coefficient.", "The values without an axis are for grains of all orientations side by side.", "While one sign of carrier conducts, the coefficient depends on how the relaxation time changes with energy, and not on its length. The second set of values has scattering in proportion to the density of states, which in doped crystals missed measurements by more, nearly always falling short, and sometimes had the wrong sign.", "Doping only moves the Fermi level in the static crystal's bands, which is crude at 10²¹ per cm³. Phonon drag and polarons are left out, and whether the crystal can be so doped or so heated isn't calculated.", "The remaining notes are on the crystal's structure and ground state.", "The gap in r²SCAN is typically 20 to 30% too narrow, by our tests."], "caution": "Some of these results are doubtful; see the notes after them.", "values": {"net_doping_per_cm3": [1e+18, 1e+19, 1e+20, 1e+21], "seebeck_coefficient_microvolt_per_K": {"300 K": [-288, -117, -39, null], "600 K": [-382, -197, -92, null], "900 K": [-464, -275, -150, null]}, "seebeck_coefficient_with_scattering_by_density_of_states_microvolt_per_K": {"300 K": [-236, -77, 20, null], "600 K": [-322, -138, 6, null], "900 K": [-379, -187, -26, null]}, "seebeck_coefficient_by_axis_microvolt_per_K": {"a": {"300 K": [-288, -118, -40, null], "600 K": [-384, -198, -94, null], "900 K": [-467, -279, -156, null]}, "c": {"300 K": [-287, -116, -39, null], "600 K": [-380, -194, -86, null], "900 K": [-456, -266, -134, null]}}, "conductivity_over_relaxation_time_1e18_per_ohm_m_s": {"300 K": [0.13, 1.3, 9.2, null], "600 K": [0.12, 1.2, 8.4, null], "900 K": [0.1, 0.97, 7.1, null]}, "conductivity_over_relaxation_time_by_axis_1e18_per_ohm_m_s": {"a": {"300 K": [0.14, 1.4, 9.9, null], "600 K": [0.13, 1.2, 9.1, null], "900 K": [0.11, 1.0, 7.8, null]}, "c": {"300 K": [0.12, 1.1, 7.8, null], "600 K": [0.11, 1.0, 7.1, null], "900 K": [0.087, 0.83, 5.9, null]}}, "fermi_level_above_the_conduction_band_bottom_eV": {"300 K": [-0.02, 0.07, 0.31, null], "600 K": [-0.1, 0.04, 0.28, null], "900 K": [-0.21, -0.02, 0.22, null]}, "conductivity_mass_in_electron_masses": {"300 K": [0.21, 0.22, 0.3, null], "600 K": [0.23, 0.24, 0.33, null], "900 K": [0.28, 0.29, 0.39, null]}, "seebeck_mass_in_electron_masses": {"300 K": [0.2, 0.2, 0.28, null], "600 K": [0.21, 0.22, 0.35, null], "900 K": [0.26, 0.28, 0.44, null]}, "highest_power_factor_over_relaxation_time_1e10_W_per_m_K2_s": {"300 K": 5.3, "600 K": 18, "900 K": 35}, "doping_at_that_power_factor_per_cm3": {"300 K": 5e+20, "600 K": 7e+20, "900 K": 9e+20}, "seebeck_coefficient_at_that_power_factor_microvolt_per_K": {"300 K": -44, "600 K": -77, "900 K": -104}, "with_a_coefficient_of_at_least_100_microvolt_per_K": {"highest_power_factor_over_relaxation_time_1e10_W_per_m_K2_s": {"300 K": 1.8, "600 K": 5.7}, "doping_at_that_power_factor_per_cm3": {"300 K": 7e+18, "600 K": 6e+19}, "seebeck_coefficient_at_that_power_factor_microvolt_per_K": {"300 K": -136, "600 K": -101}}, "gap_of_these_bands_eV": 2.43}, "structure": {"cell": {"a": 5.566, "c": 10.94}, "sites": [["Zn", "2a", 0, 0, 0], ["Ga", "2c", 0, 0.5, 0.25], ["Al", "2b", 0, 0, 0.5], ["Se", "8g", 0.2362, 0.2539, 0.6309]], "relaxed_in": "r²SCAN", "starting_structure": "a calculated one from the Open Quantum Materials Database"}, "ground_state": {"method": "r²SCAN", "program": "dft", "energy_above_hull_meV_per_atom": 1, "magnetic_order": "none"}, "notes_on_the_results": {"notes": ["The bands have a gap of 2.43 eV, against a gap of 2.55 eV without spin–orbit coupling.", "Within 0.3 eV of their bottom, the conduction bands have minima at Γ (one valley).", "A null Seebeck coefficient at one doping is where the Fermi level would lie over 0.5 eV beyond the gap, which wasn't calculated.", "The highest power factor is sought among the dopings of 10¹⁷ to 10²¹ per cm³ that give the coefficient the carriers' own sign, and leave the Fermi level within 0.5 eV of the gap. At 600 and 900 K it is still rising at one of those limits. At 300 and 600 K its coefficient is under 100 μV/K in size, so the carriers' own conduction of heat would leave a poor thermoelectric."]}, "run_times": {"this_property": ["r²SCAN+SOC single point with band energies, 3 runs (7 atoms, 4×4×4 k-mesh): from 10 s (bands at 39 k-points) to 29 s (bands at 132 k-points) on 16 vCPUs (AMD EPYC), summing to 64 s.", "r²SCAN+SOC single point with band energies (7 atoms, 4×4×4 k-mesh, bands at 3 k-points): 13 s on 4 vCPUs (AMD EPYC).", "BoltzTraP2, band interpolation and Boltzmann transport (7 atoms, 14 bands, 258 irreducible k-points): 21 s on 4 vCPUs (Intel Xeon).", "BoltzTraP2, band interpolation and search for valleys (7 atoms, 14 bands, 258 irreducible k-points): 18 s on 4 vCPUs (Intel Xeon).", "Together these used 21 vCPU-minutes."]}}